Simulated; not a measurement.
{"step": "Ta(CH3)3Cl* → Ta(CH3)2Cl* + CH3*", "face": "ε-TaN(10-11)", "about": "Part of a network of reactions for the thermal atomic layer deposition of TaN on itself. The slab was cut from the crystal at rev-vdW-DF2's lattice (a = 5.210, c = 2.913 Å), and is 9.2 Å thick, with its lowest 58% of atoms held and N outermost. In rev-vdW-DF2 it had the lowest surface energy of 12 endings with the film's own formula, of 4 low-index faces that aren't polar, each in its smallest cell. In rev-vdW-DF2's tests of this slab with Cl, CO and an adatom, a finer k-mesh than the energies' moved an energy of adsorption by up to 0.02 eV (0.7%), a wider cell (where the site was the same) by 0.006 eV (0.3%), and more held layers by 0.03 eV (1.1%), where the percentages are of those energies' mean size. Vibrations are taken on a rigid slab, so by the reduced mass the stretch of a bond to one of its N, other than H's, can be a quarter or more too low. The film is taken to be this form of the crystal, though it may grow in another, or be amorphous.", "method": "Plane-wave PAW DFT in our DFT code. rev-vdW-DF2 made the structures and vibrations, from starts that learned potentials proposed, and r²SCAN+rVV10, optB88-vdW and RPBE are single points on those structures. optB88-vdW is close kin to rev-vdW-DF2, so their agreement shows little, and RPBE has no dispersion, so it binds large fragments too weakly. A star marks what is adsorbed. Each fragment is alone in its cell on a clean face, where a film that grows is crowded and rough. Energies are electronic, with no zero-point energy unless they say so. The slab is Ta48N48, with its lowest 56 atoms held, in a cell of 1.12 nm² by 27.5 Å, with a dipole correction. Its k-mesh is 2×2 shifted for structures and 3×3 shifted for energies, which are extrapolated from a Gaussian smearing of 0.2 eV. Each energy had a search for lower electronic states. rev-vdW-DF2's also tested for a magnet, and the other methods have spin only where it found one. Wavenumbers are with the slab held still, so by the reduced mass the stretch of a bond to one of its atoms is too low, by up to about half where that atom is much the lighter. Reactants and products are each at their lowest found, and apart, from runs that aren't among those timed here. Atoms count as bonded within 1.22 times the sum of their covalent radii plus 0.1 Å, and hollows of different stacking aren't told apart.", "search": "The learned potential PET-MAD began 18 scans and 40 guesses with the bonds half made, and refined the lowest, which it also tried at 24 other places. Another learned potential climbed from 32 copies of the lowest tops. DFT tried 3 of the lowest paths, and a lower one may exist. Moves between sites and conformers are taken to be faster than the step. One calculator jumped between all these structures, which is the likely cause of any warning on its trajectory's energy.", "known_errors": ["Against 15 barriers of small molecules on Ru, Rh, Ir and NiAl, derived from measurements (three are those of functionals that match molecular beams, one of them RPBE), the mean absolute error was 0.41 eV (46% of the mean size) in rev-vdW-DF2, 0.50 (55%) in r²SCAN+rVV10, 0.35 (39%) in optB88-vdW and 0.16 (18%) in RPBE. On average rev-vdW-DF2 put the 7 from the gas 0.56 eV (77%) too low, the 5 splittings on the surface 0.29 eV (31%) too low and the 3 recombinations 0.28 eV (22%) too high. In rev-vdW-DF2, 29 differences between them of over 0.2 eV (0.87 on average) were 58% off, and 86% had the right sign. So rev-vdW-DF2 missed our pass mark (0.2 eV and 25%, with differences under 50% off and 85% right in sign). RPBE met it. Trends between faces are barely tested. No measured case had a halogen, a precursor or a large ligand, or was on Mo or a silicide.", "In all 26 whole reactions that were checked against tabulated enthalpies (of metal halides, carbonyls and RuO₄), all four methods put the way from the gaseous precursor to the film too far uphill, by a mean 1.6 to 1.9 eV a molecule (47% to 57% of the mean size). Their spread doesn't show this error, and how it's shared among the steps is unknown.", "A random 162 steps were searched again on PET-MAD alone, about three times as hard and from another seed. In rev-vdW-DF2 its top was over 0.1 eV lower (about 14% of a typical barrier) in 24, and that much higher in 11. Only 10 of the lower ones were converged saddles that lead to the products, and those were at most 0.5 eV lower.", "As a test of the program alone, VASP made r²SCAN+rVV10 single points on the same structures for 1099 steps of smaller fragments without spin. Its barriers differed from our DFT code's by a mean 0.004 eV (0.6% of their mean size), and by at most 0.03."], "outcome": "The top is a saddle that was converged on DFT's forces, with a negative curvature along its mode. DFT relaxations from its two sides gave the structures before and after it. Those could stop at 0.05 eV/Å, so either may be a shelf and no true minimum.", "top_above_the_reactants_eV": {"rev-vdW-DF2": 0.46, "r²SCAN+rVV10": 0.5, "optB88-vdW": 0.51, "RPBE": 0.69, "range": "0.23 eV, 43% of their mean size (0.05 eV without RPBE)"}, "reaction_energy_eV": {"rev-vdW-DF2": -0.57, "r²SCAN+rVV10": -0.55, "optB88-vdW": -0.52, "RPBE": -0.5, "range": "0.07 eV, 13% of their mean size (0.05 eV without RPBE)", "signs": "agree"}, "rates": {"about": "By transition-state theory, at kT/h over the highest in free energy of the top and the two sides, with no tunnelling, diffusion or count of equivalent paths. Where two fragments meet, a constant is per site, and is to be multiplied by both coverages. The adsorbate's atoms vibrate harmonically on a rigid slab, with imaginary modes and those under 50 cm⁻¹ raised to that, which understates the entropy of what is loosely bound.", "°C": [200, 300, 400], "forward": {"rev-vdW-DF2_zero_point_change_to_the_top_eV": -0.04, "rev-vdW-DF2_prefactor_over_the_top_at_300_°C_per_s": "4.1e+12", "log10_rate_constant_per_s": {"rev-vdW-DF2": [8.1, 9.0, 9.5], "r²SCAN+rVV10": [7.7, 8.6, 9.2], "optB88-vdW": [7.6, 8.5, 9.2], "RPBE": [5.6, 6.9, 7.8], "range": [2.5, 2.1, 1.7], "range_without_RPBE": [0.5, 0.5, 0.3]}}, "backward": {"rev-vdW-DF2_zero_point_change_to_the_top_eV": -0.01, "rev-vdW-DF2_prefactor_over_the_top_at_300_°C_per_s": "2.9e+12", "log10_rate_constant_per_s": {"rev-vdW-DF2": [1.7, 3.6, 4.9], "r²SCAN+rVV10": [1.4, 3.4, 4.8], "optB88-vdW": [1.7, 3.6, 5.0], "RPBE": [-0.1, 2.1, 3.7], "range": [1.8, 1.5, 1.3], "range_without_RPBE": [0.3, 0.2, 0.2]}}}, "in_rev-vdW-DF2": {"apart": {"Ta(CH3)3Cl*": "Ta to 1 N and 3 Ta; C to 1 Ta; H to 1 Ta; Cl to 1 Ta", "Ta(CH3)2Cl*": "Ta to 2 N and 4 Ta; C to 1 Ta (×2); H to 1 Ta", "CH3*": "C to 1 Ta"}, "along_the_path": {"before": {"eV_against_the_top_on_the_structures_mesh": -0.21, "parting_Ta1–C2_Å": 2.56, "bonded": "Ta to 2 N and 3 Ta; C to 2 Ta; H to 1 Ta; C to 1 Ta; Cl to 1 Ta"}, "top": {"eV_against_the_top_on_the_structures_mesh": 0.0, "parting_Ta1–C2_Å": 3.47, "bonded": "Ta to 2 N and 3 Ta; C to 1 Ta (×2); Cl to 1 Ta"}, "after": {"eV_against_the_top_on_the_structures_mesh": -0.75, "parting_Ta1–C2_Å": 4.6, "bonded": "Ta to 2 N and 4 Ta; C to 1 Ta (×2); Cl to 1 Ta"}}, "at_the_top": {"bonds_to_the_slab_Å": {"Ta1–N(s)": [1.97, 2.1], "Ta1–Ta(s)": [2.88, 2.92, 2.98], "C2–Ta(s)": [2.22], "C10–Ta(s)": [2.27], "Cl14–Ta(s)": [2.59]}, "own_bonds_Å": {"Ta1–C6": 2.21, "Ta1–C10": 2.38, "Ta1–Cl14": 2.56}, "bader_charge_e": -0.29, "bader_charges_e": {"Ta1": 1.82, "C2": -0.54, "C6": -0.47, "C10": -0.59, "Cl14": -0.62}, "work_function_eV": {"clean": 4.28, "with_it": 4.37}, "d_band_centre_of_the_bonded_atoms_when_clean_eV": 0.9, "largest_move_of_a_slab_atom_Å": 0.2, "wavenumbers_cm-1": "131i 63 94 113 133 144 159 174 186 198 204 229 245 281 383 389 426 455 491 515 528 535 603 613 1151 1159 1196 1315 1320 1366 1369 1383 1400 2646 2829 2887 2950 2954 2978 2993 3004 3036", "structure_Å": "Ta1 0.00 0.00 1.09; C2 -2.95 1.81 1.26; H3 -3.28 0.78 1.48; H4 -2.16 2.09 1.97; H5 -3.85 2.45 1.54; C6 -0.47 0.50 3.19; H7 0.07 -0.02 3.99; H8 -0.31 1.59 3.35; H9 -1.55 0.31 3.35; C10 2.25 0.36 1.81; H11 3.18 -0.23 1.62; H12 1.76 -0.23 2.60; H13 2.53 1.34 2.24; Cl14 0.45 -2.41 1.81; Ta(s) -1.76 0.53 -1.25; Ta(s) 0.30 -2.18 -0.77; N(s) 0.30 1.12 -0.66; Ta(s) 2.44 0.41 -0.45; N(s) -1.39 -1.03 0.15; Ta(s) -3.02 3.16 -0.49"}}, "run_times": ["a search for a fragment's poses with the learned potential PET-MAD (110 atoms): 1,296 s on 16 vCPUs (AMD EPYC).", "a search for a step's saddles with the learned potential PET-MAD (110 atoms): 1,289 s on 16 vCPUs (AMD EPYC).", "rev-vdW-DF2 search for a saddle and its ends in our DFT code, with the learned potential PET-MAD choosing the steps, 2 runs (110 atoms): 1,122 to 2,238 s each on 16 vCPUs (Intel Xeon).", "rev-vdW-DF2 relaxation of a slab in our DFT code (96 atoms): 72 s on 16 vCPUs (AMD EPYC).", "rev-vdW-DF2 single point on a slab in our DFT code, with a search for lower electronic states, 3 runs (96 to 110 atoms): 88 to 956 s each on 16 vCPUs (AMD EPYC, Intel Xeon).", "r²SCAN+rVV10 single point on a slab in our DFT code, with a search for lower electronic states, 2 runs (96 to 110 atoms): 280 to 393 s each on 16 vCPUs (AMD EPYC).", "optB88-vdW single point on a slab in our DFT code, with a search for lower electronic states, 2 runs (96 to 110 atoms): 127 to 291 s each on 16 vCPUs (Intel Xeon).", "RPBE single point on a slab in our DFT code, with a search for lower electronic states, 2 runs (96 to 110 atoms): 103 to 108 s each on 16 vCPUs (AMD EPYC, Intel Xeon).", "searches for saddles and their ends with a learned potential, and not DFT (110 atoms): 14 s on one shared H100.", "rev-vdW-DF2 force constants of an adsorbate by finite differences in our DFT code, 3 runs (110 atoms): 873 to 1,933 s each on 16 vCPUs (AMD EPYC, Intel Xeon)."]}